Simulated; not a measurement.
{"formula": "GeO2", "space_group": "C2", "property": "Raman spectrum", "method": {"name": "harmonic modes at Γ, from force constants, Born charges and Raman tensors by perturbation theory in r²SCAN, with Placzek's formula for a powder's areas at 532 nm and 300 K, off resonance", "program": "The DFT code, with our own scripts for the modes, their symmetries and their areas", "known_error": "In our tests on 40 insulators, half of 110 measured Raman lines were met within 1.4%, and nine in ten within 7%; the line of largest area was the one that is measured strongest in 8 of 10 crystals (whose spectra we took from memory), and no efficiency was set against a measured one."}, "notes": ["Strongest means of largest area. Widths aren't calculated, and a narrow line may stand taller.", "Only a few kinds of bond are examined in naming a mode's motion, so it may also stretch others.", "Stability away from Γ wasn't calculated.", "The remaining notes are on the crystal's structure and ground state.", "The gap in r²SCAN is typically 20 to 30% too narrow, by our tests."], "structure": {"cell": {"a": 5.175, "b": 8.785, "c": 8.563, "beta": 93.3}, "sites": [["Ge", "4c", 0.042, 0, 0.1875], ["Ge", "4c", 0.0474, 0.6654, 0.3148], ["O", "2a", 0, 0.0759, 0], ["O", "2b", 0, 0.7378, 0.5], ["O", "4c", 0.0485, 0.809, 0.8172], ["O", "4c", 0.1283, 0.1138, 0.6871], ["O", "4c", 0.1356, 0.505, 0.7393]], "relaxed_in": "r²SCAN", "starting_structure": "a calculated one from the Alexandria database"}, "values": {"lines_allowed_by_symmetry": 33, "strongest_line_cm-1": 404, "strongest_line_percent_of_area": 76, "strongest_line_efficiency_1e-9_per_cm_per_sr": 240, "total_efficiency_1e-9_per_cm_per_sr": 320, "lines": [{"frequency_cm-1": 31, "symmetry": "B", "area_percent_of_strongest": null, "kinetic_energy_and_motion": "Ge 53%, O 47%"}, {"frequency_cm-1": 52, "symmetry": "A", "area_percent_of_strongest": 4, "kinetic_energy_and_motion": "Ge 66%, O 34%"}, {"frequency_cm-1": 98, "symmetry": "B", "area_percent_of_strongest": 4, "kinetic_energy_and_motion": "O 86%"}, {"frequency_cm-1": 145, "symmetry": "A", "area_percent_of_strongest": 5, "kinetic_energy_and_motion": "O 84%, Ge 16%"}, {"frequency_cm-1": 175, "symmetry": "A", "area_percent_of_strongest": 2, "kinetic_energy_and_motion": "O 70%, Ge 30%"}, {"frequency_cm-1": 177, "symmetry": "B", "area_percent_of_strongest": 1, "kinetic_energy_and_motion": "Ge 51%, O 49%"}, {"frequency_cm-1": 182, "symmetry": "B", "area_percent_of_strongest": 1, "kinetic_energy_and_motion": "O 80%, Ge 20%"}, {"frequency_cm-1": 219, "symmetry": "B", "area_percent_of_strongest": "<1", "kinetic_energy_and_motion": "O 66%, Ge 34%"}, {"frequency_cm-1": 232, "symmetry": "A", "area_percent_of_strongest": "<1", "kinetic_energy_and_motion": "O 58%, Ge 42%"}, {"frequency_cm-1": 266, "symmetry": "B", "area_percent_of_strongest": "<1", "kinetic_energy_and_motion": "O 90%"}, {"frequency_cm-1": 280, "symmetry": "A", "area_percent_of_strongest": "<1", "kinetic_energy_and_motion": "O 59%, Ge 41%"}, {"frequency_cm-1": 281, "symmetry": "B", "area_percent_of_strongest": "<1", "kinetic_energy_and_motion": "O 80%, Ge 20%"}, {"frequency_cm-1": 285, "symmetry": "A", "area_percent_of_strongest": "<1", "kinetic_energy_and_motion": "Ge 68%, O 32%"}, {"frequency_cm-1": 292, "symmetry": "B", "area_percent_of_strongest": "<1", "kinetic_energy_and_motion": "Ge 68%, O 32%"}, {"frequency_cm-1": 294, "symmetry": "A", "area_percent_of_strongest": "<1", "kinetic_energy_and_motion": "O 61%, Ge 39%"}, {"frequency_cm-1": 310, "symmetry": "B", "area_percent_of_strongest": "<1", "kinetic_energy_and_motion": "Ge 61%, O 39%"}, {"frequency_cm-1": 320, "symmetry": "A", "area_percent_of_strongest": "<1", "kinetic_energy_and_motion": "O 57%, Ge 43%"}, {"frequency_cm-1": 404, "symmetry": "A", "area_percent_of_strongest": 100, "kinetic_energy_and_motion": "O 98%"}, {"frequency_cm-1": 444, "symmetry": "B", "area_percent_of_strongest": "<1", "kinetic_energy_and_motion": "O 87%"}, {"frequency_cm-1": 503, "symmetry": "A", "area_percent_of_strongest": "<1", "kinetic_energy_and_motion": "O 57%, Ge 43%"}, {"frequency_cm-1": 528, "symmetry": "A", "area_percent_of_strongest": 2, "kinetic_energy_and_motion": "O 61%, Ge 39%"}, {"frequency_cm-1": 548, "symmetry": "B", "area_percent_of_strongest": 1, "kinetic_energy_and_motion": "O 60%, Ge 40%"}, {"frequency_cm-1": 559, "symmetry": "A", "area_percent_of_strongest": 1, "kinetic_energy_and_motion": "O 63%, Ge 37%"}, {"frequency_cm-1": 562, "symmetry": "B", "area_percent_of_strongest": "<1", "kinetic_energy_and_motion": "O 66%, Ge 34%"}, {"frequency_cm-1": 589, "symmetry": "A", "area_percent_of_strongest": 2, "kinetic_energy_and_motion": "O 62%, Ge 38%"}, {"frequency_cm-1": 837, "symmetry": "B", "area_percent_of_strongest": "<1", "kinetic_energy_and_motion": "O 90%; stretches Ge–O"}, {"frequency_cm-1": 841, "symmetry": "A", "area_percent_of_strongest": "<1", "kinetic_energy_and_motion": "O 90%; stretches Ge–O"}, {"frequency_cm-1": 865, "symmetry": "B", "area_percent_of_strongest": "<1", "kinetic_energy_and_motion": "O 89%; stretches Ge–O"}, {"frequency_cm-1": 868, "symmetry": "A", "area_percent_of_strongest": "<1", "kinetic_energy_and_motion": "O 89%; stretches Ge–O"}, {"frequency_cm-1": 872, "symmetry": "B", "area_percent_of_strongest": "<1", "kinetic_energy_and_motion": "O 89%; stretches Ge–O"}, {"frequency_cm-1": 950, "symmetry": "A", "area_percent_of_strongest": "<1", "kinetic_energy_and_motion": "O 95%; stretches Ge–O"}, {"frequency_cm-1": 951, "symmetry": "B", "area_percent_of_strongest": "<1", "kinetic_energy_and_motion": "O 99%; stretches Ge–O"}, {"frequency_cm-1": 972, "symmetry": "B", "area_percent_of_strongest": "<1", "kinetic_energy_and_motion": "O 90%; stretches Ge–O"}], "optical_modes_by_where_symmetry_allows_them": {"Raman and infrared": "16A + 17B"}, "mean_electronic_permittivity": 2.61}, "measured": ["Measured on GeO2 (P42/mnm): electronic permittivity 4.4 (along c).", "Measured on GeO2 (P42/mnm): electronic permittivity 4.1 (in the basal plane)."], "ground_state": {"method": "r²SCAN", "program": "dft", "energy_above_hull_meV_per_atom": 82, "magnetic_order": "none"}, "notes_on_the_results": {"notes": ["Its lines under 50 cm⁻¹ aren't counted among the strongest, in the shares or in the efficiencies. They lie close to the laser's own line, and their areas go nearly as the inverse square of an unsure frequency. As calculated, and in percent of the strongest line above 50 cm⁻¹, the area is 4 at 31 cm⁻¹.", "In the vibration at 404 cm⁻¹, with the largest move of an atom taken as 0.1 Å, the first-order changes of length include +0.03 to +0.05 Å for Ge–O (1.74 to 1.75 Å long).", "For the three strongest lines above 50 cm⁻¹, the sites with at least 15% of the kinetic energy are: O4 (24%), O5 (23%) and O3 (22%) in the A line at 404 cm⁻¹; O3 (25%), O4 (25%) and O5 (20%) in the A line at 145 cm⁻¹; Ge2 (36%) and Ge1 (29%) in the A line at 52 cm⁻¹. An element's sites are numbered in the structure's order.", "Polar modes are given at their transverse frequencies, with only the Raman area that is scattered within about 15 cm⁻¹ of those. Their longitudinal and oblique waves scatter at other frequencies, up to 983 cm⁻¹, and are left out of the lines, the total and the shares.", "The remaining notes are on the crystal's structure and ground state.", "The crystal lies 82 meV per atom above another structure of this formula, one from the Materials Project in space group P4_2/mnm."]}, "run_times": {"this_property": ["r²SCAN DFPT Γ-point phonons, permittivity and Born charges with their ground state (12 atoms, 48 k-points, further k-points of its own for the field's response): 22 s on 16 vCPUs (AMD EPYC).", "r²SCAN DFPT Raman tensors and χ⁽²⁾ with their ground state (12 atoms, 18 k-points, 75-point k-mesh for the density and further k-points of its own for the field's response): 45 s on 16 vCPUs (Intel Xeon).", "Together these used 18 vCPU-minutes."]}}